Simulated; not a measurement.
{"property": "adsorption energy", "adsorbate": "TiCl4", "adsorbate_name": "titanium tetrachloride", "adsorbate_formula": "Cl4Ti", "surface": "bare monoclinic ZrO₂(-111)", "series": ["Adsorption of compounds of Ti on bare monoclinic ZrO₂(-111), changing the ligands", "Adsorption of the compounds MCl4 on bare monoclinic ZrO₂(-111), changing the central atom M", "Adsorption of TiCl4 on bare oxides, changing the oxide", "Adsorption of TiCl4 on monoclinic ZrO₂(-111), changing how the surface is ended"], "definition": "The energy of the slab with one adsorbate, less those of the relaxed clean slab and the free adsorbate, so that a negative one means binding. It has no zero-point, thermal or spin–orbit term.", "method": "Plane-wave PAW DFT, with a dipole correction and Gaussian smearing of 0.01 eV, extrapolated to none. r²SCAN+rVV10 relaxed the slabs at a cutoff of 570 eV with the Γ point. rev-vdW-DF2, RPBE-D3, HSE06-D3 and ωB97M-V are self-consistent single points on those structures, at 510 eV (570 for ωB97M-V). D3 is the dftd3 library's, with zero damping for RPBE and Becke–Johnson damping for HSE06. The free adsorbate is in a box, at Γ. The DFT code's cutoffs are the middle of a smooth edge, and its single points have its search for lower electronic states. The slab's runs have no spin, and that with the adsorbate was tested for a magnetic state.", "slab": "The slab was cut from the bulk crystal, with 3 trilayers, of which the lowest is held. Its back is bare and relaxed. Its cell has 72 O and 36 Zr, and one adsorbate on one side, which is 0.75 per nm².", "search": "The learned potential PET-MAD with D3 and another learned potential proposed poses from 208 starts and 72 further moves. DFT took a few steps in 10 trials, and went on to relax 3. The search was for the whole molecule, and didn't look for its reactions, whose products may lie much lower. Starts were put in contact, so a barrier may lie between the gas and a structure here.", "known_errors": "Against 25 measured energies of small molecules on bare MgO, TiO₂ and ZnO, r²SCAN+rVV10 passed our check. It missed them by 0.12 eV on average (20% of their mean), always binding too strongly, and changes between like cases by 0.08 eV (23%). The other methods' errors in the energies were 9% in rev-vdW-DF2, 17% in RPBE-D3, 24% in HSE06-D3 and 19% in ωB97M-V. None of those adsorbates had Cl or Ti, so this case counts as unchecked. In 76 adsorptions of molecules on silicon and, less often, its oxide and nitride, mostly weak ones, the mean differences from our values corrected to CCSD(T) were 8% (0.05 eV) for r²SCAN+rVV10, 10% for rev-vdW-DF2, 12% for ωB97M-V, 15% for RPBE-D3 and 17% for HSE06-D3. In 70 random cases, two searches that were at least as thorough as this one differed by over 0.05 eV in five (by up to 1.2 eV, or about 50%), and in a sixth only one of them found a minimum with the molecule whole. So a lower structure is missed in a few per cent or more. In 25 cases, 1.3 to 2 times the area moved the energy by 0.02 eV on average (1%), and 0.19 at most. In 27 cases on nine crystalline faces, a slab half as thick again moved it by 0.01 eV on average (1%) and 0.08 at most, but on rutile TiO₂(110) the thickness moved it by up to 0.3 eV (12%).", "adsorption_energy_eV": {"r²SCAN+rVV10": -3.05, "rev-vdW-DF2": -2.56, "RPBE-D3": -2.27, "HSE06-D3": -3.39, "ωB97M-V": -3.29}, "agreement": "The 5 functionals agree on the sign. They span 1.12 eV, or 37% of r²SCAN+rVV10's value.", "log10_of_the_desorption_rate_per_s": {"about": "Only an estimate, which takes the binding energy for the barrier. Its prefactor of 1e16 per second is assumed, and could be off by two or three powers of ten. Each 0.1 eV of error in the energy is about another, and r²SCAN+rVV10 mostly binds too strongly, so the true rate is probably higher, and may lie outside the range. A reaction may come first.", "150 °C": {"r²SCAN+rVV10": -20, "range_over_the_functionals": [-24, -11]}, "300 °C": {"r²SCAN+rVV10": -11, "range_over_the_functionals": [-14, -4]}}, "in_r²SCAN+rVV10": {"geometry": {"about": "A bond here is a distance within 0.4 Å of the sum of two covalent radii, or 0.3 Å with H.", "binding": "Its Ti is bonded to 1 O of the surface; 3 of its Cl are each bonded to 1 Zr of the surface.", "bonds_to_the_surface": {"adsorbate Ti (which had bonds to 4 Cl) to surface O (which had bonds to 2 Zr)": {"ang": [1.74], "bond_index_ICOBI": [1.25]}, "adsorbate Cl (which had bonds to 1 Ti) to surface Zr (which had bonds to 6 O)": {"ang": [2.77, 2.79, 2.83], "bond_index_ICOBI": [0.34, 0.33, 0.27]}}, "height_of_its_lowest_Cl_over_the_outermost_O_ang": 1.05, "its_most_changed_bonds_free_and_adsorbed_ang": {"Ti–Cl": [[2.172, 2.542], [2.172, 2.379], [2.172, 2.313], [2.172, 2.19]]}, "largest_move_in_the_slab_but_for_H_ang": {"O": 0.34}, "shortest_distance_to_its_periodic_images_ang": 7.77}, "parts_of_the_energy_eV": {"straining_the_slab": 1.91, "straining_the_adsorbate": 2.49, "joining_the_two_in_those_shapes": -7.45}, "rVV10's_term_within_the_whole_eV": -0.59, "bader_charges_e": {"net_on_the_adsorbate's_atoms": -0.32, "at_its_closest_bonds_before_and_after": {"adsorbate Ti (which had bonds to 4 Cl)": [2.03, 2.13], "surface O (which had bonds to 2 Zr)": [-1.21, -1.16], "adsorbate Cl (which had bonds to 1 Ti)": [-0.51, -0.62], "surface Zr (which had bonds to 6 O)": [2.65, 2.67]}}, "dipole_of_the_free_adsorbate_debye": 0.0, "shift_of_the_vacuum_level_on_adsorption_eV": 0.5, "vibrations": {"about": "Harmonic and unscaled. The slab is fixed but for atoms bonded to the adsorbate (unless 6.5 or more times as heavy as their partner), so some modes are partly the slab's. The zero-point change is with all of it fixed. The adsorbed list has only modes with over 12% of their kinetic energy on the adsorbate, so it may lack the Ti–O stretching against the surface, in which mostly the slab's lighter atom moves. Modes against the surface are rough, and those under 100 cm⁻¹ aren't listed.", "free_per_cm": [505, 502, 502, 384, 133, 133, 133, 113, 113], "adsorbed_per_cm": [808, 481, 442, 367, 317, 294, 280, 221, 214, 208, 198, 188, 180, 165, 151, 147, 126, 115], "change_of_zero_point_energy_on_adsorption_eV": 0.03}, "other_relaxed_structures": [{"binding": "Its Ti is bonded to 2 O of the surface; 3 of its Cl are each bonded to 1 Zr of the surface. Within the slab 1 Zr–O bond opened.", "closest_bonds": ["adsorbate Ti (which had bonds to 4 Cl) to surface O (which had bonds to 2 Zr), 1.83 Å", "adsorbate Ti (which had bonds to 4 Cl) to surface O (which had bonds to 3 Zr), 2.03 Å"], "energy_from_the_same_zero_eV": -2.57}, {"binding": "It is split into Cl3Ti (bonded to the surface's O and Zr) and Cl (bonded to the surface's Zr). Within the adsorbate 1 Ti–Cl bond opened.", "energy_from_the_same_zero_eV": -2.96}], "structure": {"about": "In Å, from the slab's nearest atom, with z along the outward normal.", "cell_ang": [[11.97, 0.0, 0.0], [-4.981, 11.115, 0.0], [0.0, 0.0, 30.0]], "adsorbate": ["Ti -0.41 -0.83 1.48", "Cl -1.95 -2.55 1.55", "Cl -2.08 0.84 1.74", "Cl 0.81 -0.23 3.20", "Cl 1.22 -2.72 0.98"], "nearest_atoms_of_the_slab": ["O 0.00 0.00 0.00", "Zr -1.78 1.15 -1.00", "Zr 0.88 -4.07 -1.44", "Zr -2.31 -2.86 -1.24", "O 2.86 -4.57 -0.74", "O -0.32 -2.24 -1.56", "O -2.85 -0.77 -0.77", "O 2.87 -0.68 -0.64", "O -3.51 -4.46 -0.58", "O -2.83 3.01 -0.59", "Zr 1.08 -0.72 -1.72", "O 2.13 -2.53 -2.26", "Zr 4.00 -2.63 -0.96", "O -1.04 -4.61 -1.02", "O -0.35 2.70 -0.94"]}}, "orbital_levels_from_the_vacuum_eV": {"about": "A thin slab's edges differ from a thick crystal's, and may be those of either face. An empty level within 1.2 eV of the vacuum is left out.", "r²SCAN+rVV10": {"clean_slab_over_the_whole_zone": {"highest_filled": -6.85, "lowest_empty": -2.74}, "free_adsorbate": {"highest_filled": -8.6, "lowest_empty": -4.53}, "with_the_adsorbate_on_the_mesh": {"highest_filled": -7.38, "lowest_empty": -4.88, "shares_of_those_on_the_adsorbate": [0.0, 0.97]}}, "HSE06": {"clean_slab_over_the_whole_zone": {"highest_filled": -7.54, "lowest_empty": -2.34}, "free_adsorbate": {"highest_filled": -9.23, "lowest_empty": -4.11}, "with_the_adsorbate_on_the_mesh": {"highest_filled": -8.07, "lowest_empty": -4.38, "shares_of_those_on_the_adsorbate": [0.0, 0.97]}}}, "runs_below": "They are those on the slab with its adsorbate, and any that ran out of memory. The references' had like inputs, and are left out with their warnings. The first steps were stopped after six on purpose, which the DFT code can call a failure.", "run_times": ["relaxations with a learned potential, and not DFT, 2 runs (113 atoms): 2 to 23 s each on one shared H100.", "anneals by molecular dynamics, and relaxations with a learned potential, and not DFT (113 atoms): 20 s on one shared H100.", "search for poses with the learned potential PET-MAD-S 1.6.0 and D3 (113 atoms): 1,267 s on 16 vCPUs (AMD EPYC).", "r²SCAN+rVV10 first steps from several poses in the DFT code, 3 runs (113 atoms): 115 to 257 s each on 8 vCPUs (AMD EPYC).", "r²SCAN+rVV10 relaxation, 3 runs (113 atoms): 46 to 101 s each on 8 vCPUs (AMD EPYC).", "r²SCAN+rVV10 forces at displaced structures, for vibrations, in the DFT code (113 atoms): 1,215 s on 8 vCPUs (AMD EPYC).", "r²SCAN+rVV10 single point, 3 runs (113 atoms): 190 to 196 s each on 8 vCPUs (AMD EPYC).", "rev-vdW-DF2 and RPBE single points (113 atoms): 32 s on 8 vCPUs (AMD EPYC).", "HSE06 single point (113 atoms): 23 s on one H200.", "ωB97M-V single point (113 atoms): 31 s on one H200."]}